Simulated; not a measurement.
{"material": "amorphous Ta₇₆Ti₂₄ oxide", "family": "optical oxide films and glasses", "design": {"base": "Ta", "second": "Ti", "second_percent": 24, "third": null, "third_percent": 0, "fourth": null, "fourth_percent": 0}, "nominal_atomic_percent": {"O": 70.41, "Ta": 22.49, "Ti": 7.1}, "method": "One cell of this glass, which learned potentials quenched from the melt and DFT then relaxed. One cell's values scatter about the glass's. Springs kept the hot anions from pairing. So fast a quench leaves more disorder than a real glass has, and the composition may really crystallise or unmix. VASP then calculated the cells in r²SCAN+rVV10 at one k-point, without spin. A cell counts as relaxed if no force is over 0.15 eV/Å. A learned potential proposes how the ions follow a strain or a field, and directions in which it slides are pinned. That can leave one cell's modulus a fifth too high. The moduli are Voigt's averages, an upper bound. Neighbours are counted within 1.32 times the cation's usual distance to its three nearest anions, and their means are over the cations. The mean bond length averages each kind of bond's median. The formation energy is from the elements' crystals and molecules, whose runs had their own cutoff and k-meshes, with no correction. The electrons' responses are plain r²SCAN's. The spectrum is of independent electrons on a finer mesh, with the empty bands raised by HSE06's shift. Tauc's line is fitted where α is 30,000 to 200,000 per cm, and no gap is given where it ends well below the cells' lowest transitions. The index is at 633 nm, from ε∞ in a finite field, with that spectrum's dispersion.", "check_against_measurements": {"summary": "Against measurements on dense films and bulk glasses of oxides and oxynitrides, this method's mean error, and its root-mean-square error in a change, were: density 1% low and 5% (45 cases); Young's modulus 18% low and 21% (29 cases); index 1% high and 3% (34 cases); dielectric constant κ 3% low and 37% (76 cases); Tauc gap 13% low and 23% (31 cases, and 1 with no value). Over amorphous materials of all sorts, they were 1% high and 2% for 50 bond lengths, and 1% high and 13% for 53 coordination numbers. No formation energy or thermal conductivity was compared.", "properties": {"density": {"bar": "met", "least_change_taken_as_resolved": "12%"}, "Young's modulus": {"bar": "missed, with an error in a change of 21% (23% among films), against a bar of 11% and 64% for predicting no change", "least_change_taken_as_resolved": "26%"}, "refractive index": {"bar": "missed, with an error in a change of 4.1% among films, against a bar of 3.5% and 19% for predicting no change", "least_change_taken_as_resolved": "7%"}, "dielectric constant κ": {"bar": "missed, with an error in a change of 37% (45% among films), against a bar of 15% and 90% for predicting no change", "least_change_taken_as_resolved": "57%"}, "Tauc gap": {"bar": "missed, with an error in a change of 23%, against a bar of 9% and 39% for predicting no change", "least_change_taken_as_resolved": "26%"}, "mean bond length": {"bar": "missed, with an error in a change of 2.7% among films, against a bar of 2% and 22% for predicting no change", "least_change_taken_as_resolved": "4%"}, "mean coordination number": {"bar": "missed, with an error in a change of 13% (15% among films), against a bar of 10% and 69% for predicting no change", "least_change_taken_as_resolved": "17%"}}}, "atoms_in_the_cell": {"O": 69, "Ta": 22, "Ti": 7}, "density_g_per_cm3": 6.998, "youngs_modulus_gpa": 95.502, "mean_coordination": 5.517, "mean_bond_length_angstrom": 1.94, "formation_energy_ev_per_atom": -3.074, "bulk_modulus_gpa": 72.829, "shear_modulus_gpa": 37.263, "failures": [], "structure_from_the_learned_potential": {"cubic_cell_side_angstrom": 10.938, "positions_angstrom": {"O": [[6.06, 0.857, 1.503], [4.516, 5.72, 8.829], [5.489, 8.458, 8.594], [7.846, 9.698, 1.883], [0.054, 3.185, 9.987], [1.075, 5.334, 6.18], [9.633, 10.012, 6.623], [7.639, 2.487, 7.017], [6.243, 4.289, 5.495], [3.105, 7.684, 7.542], [4.877, 2.763, 7.471], [0.712, 9.862, 4.068], [1.103, 10.12, 1.347], [9.804, 3.516, 2.585], [6.392, 6.234, 6.808], [3.654, 7.199, 0.913], [1.739, 2.439, 8.156], [9.11, 9.13, 4.05], [2.506, 8.864, 10.172], [4.008, 5.424, 5.744], [1.213, 6.317, 9.048], [10.194, 1.305, 7.447], [7.325, 7.525, 4.576], [2.0, 7.78, 5.141], [2.48, 4.184, 10.011], [6.376, 5.444, 3.161], [0.613, 5.387, 1.056], [8.758, 10.319, 9.211], [7.719, 7.627, 10.282], [3.417, 10.138, 4.975], [5.23, 8.291, 5.844], [9.659, 5.648, 10.016], [3.987, 4.52, 1.363], [3.335, 1.001, 9.748], [6.249, 7.813, 2.086], [7.809, 8.396, 7.663], [7.028, 2.786, 3.072], [5.908, 9.478, 10.849], [9.144, 4.813, 7.095], [4.336, 6.758, 3.674], [7.176, 10.51, 6.096], [5.779, 10.584, 3.722], [9.955, 8.289, 1.822], [2.286, 4.791, 3.459], [7.927, 4.444, 0.857], [2.648, 3.027, 5.728], [5.836, 5.74, 0.199], [0.555, 0.457, 9.741], [1.965, 2.535, 0.886], [3.978, 9.656, 1.93], [9.05, 1.353, 4.747], [1.228, 9.534, 7.393], [9.754, 7.146, 6.078], [7.188, 4.745, 8.928], [10.806, 8.669, 9.225], [1.297, 0.613, 5.829], [1.491, 7.685, 2.231], [0.12, 6.113, 3.974], [4.472, 3.382, 3.71], [8.688, 4.889, 4.521], [6.38, 0.25, 9.084], [5.232, 1.529, 5.181], [1.279, 2.232, 3.408], [4.538, 0.043, 7.254], [8.852, 6.289, 2.303], [5.118, 2.927, 9.973], [3.764, 1.506, 2.47], [10.002, 0.758, 2.457], [10.695, 3.238, 5.346]], "Ta": [[4.893, 1.258, 8.711], [7.1, 9.205, 9.327], [5.193, 10.186, 5.628], [8.11, 8.017, 2.766], [2.534, 8.832, 1.155], [7.777, 5.693, 10.395], [5.482, 1.638, 3.219], [8.069, 4.338, 2.799], [2.71, 3.142, 2.563], [1.639, 1.985, 10.024], [10.473, 10.369, 8.477], [5.935, 9.952, 1.674], [4.332, 4.534, 10.279], [10.613, 9.976, 2.594], [8.572, 8.503, 5.975], [4.495, 3.329, 5.707], [1.03, 2.26, 6.43], [0.48, 4.977, 10.2], [4.887, 6.252, 1.904], [1.683, 8.1, 8.689], [8.547, 0.959, 6.414], [5.765, 6.199, 4.926]], "Ti": [[7.456, 4.383, 7.117], [1.815, 9.561, 5.503], [10.198, 5.271, 5.594], [2.175, 5.968, 4.926], [10.921, 6.614, 2.298], [10.411, 2.216, 3.595], [4.852, 7.119, 7.652]]}}, "structure_relaxed_by_dft": {"cubic_cell_side_angstrom": 10.875, "positions_angstrom": {"O": [[6.016, 0.892, 1.468], [4.489, 5.587, 8.71], [5.474, 8.3, 8.588], [7.838, 9.668, 1.808], [0.044, 3.137, 9.906], [1.085, 5.35, 6.207], [9.564, 9.991, 6.576], [7.598, 2.529, 6.944], [6.182, 4.265, 5.467], [3.092, 7.634, 7.444], [4.802, 2.685, 7.458], [0.662, 9.9, 3.982], [1.044, 10.063, 1.28], [9.784, 3.559, 2.604], [6.443, 6.211, 6.757], [3.579, 7.138, 0.875], [1.791, 2.376, 8.125], [9.057, 9.091, 3.984], [2.504, 8.834, 10.074], [4.004, 5.442, 5.762], [1.259, 6.248, 9.01], [10.149, 1.327, 7.404], [7.289, 7.495, 4.511], [1.932, 7.774, 5.079], [2.489, 4.09, 9.958], [6.325, 5.413, 3.122], [0.679, 5.322, 1.077], [8.732, 10.241, 9.22], [7.69, 7.578, 10.3], [3.386, 10.063, 4.879], [5.207, 8.215, 5.809], [9.622, 5.603, 10.015], [3.957, 4.473, 1.348], [3.323, 0.925, 9.778], [6.191, 7.792, 2.058], [7.763, 8.391, 7.628], [7.014, 2.75, 3.125], [5.809, 9.454, 10.76], [9.196, 4.817, 7.147], [4.299, 6.734, 3.655], [7.121, 10.448, 6.021], [5.766, 10.518, 3.681], [9.894, 8.222, 1.752], [2.296, 4.805, 3.466], [7.834, 4.365, 0.882], [2.603, 3.088, 5.715], [5.779, 5.705, 0.177], [0.538, 0.423, 9.704], [1.906, 2.51, 0.92], [3.946, 9.618, 1.914], [9.008, 1.347, 4.712], [1.213, 9.492, 7.324], [9.69, 7.143, 6.037], [7.174, 4.713, 8.867], [10.735, 8.563, 9.141], [1.311, 0.641, 5.776], [1.483, 7.66, 2.232], [0.112, 6.07, 3.97], [4.451, 3.37, 3.705], [8.575, 4.877, 4.596], [6.395, 0.225, 8.967], [5.145, 1.482, 5.172], [1.287, 2.228, 3.438], [4.472, 10.853, 7.237], [8.808, 6.224, 2.283], [5.154, 2.846, 9.943], [3.721, 1.489, 2.458], [9.91, 0.831, 2.358], [10.627, 3.264, 5.323]], "Ta": [[4.855, 1.204, 8.711], [7.073, 9.135, 9.31], [5.135, 10.128, 5.603], [8.065, 7.963, 2.695], [2.503, 8.812, 1.122], [7.749, 5.632, 10.362], [5.447, 1.621, 3.209], [8.026, 4.309, 2.825], [2.703, 3.146, 2.565], [1.628, 1.945, 9.997], [10.419, 10.29, 8.425], [5.9, 9.92, 1.654], [4.343, 4.458, 10.202], [10.464, 9.959, 2.519], [8.489, 8.486, 5.916], [4.462, 3.307, 5.712], [1.005, 2.266, 6.426], [0.513, 4.92, 10.156], [4.821, 6.218, 1.878], [1.675, 8.041, 8.61], [8.488, 0.974, 6.383], [5.749, 6.173, 4.887]], "Ti": [[7.485, 4.429, 7.045], [1.76, 9.558, 5.419], [10.167, 5.265, 5.605], [2.187, 5.97, 4.931], [0.008, 6.567, 2.289], [10.366, 2.208, 3.57], [4.813, 7.032, 7.585]]}}, "run_times": ["melt and quench on the learned potential PET-MAD-S 1.6 (with VASP's single points, to correct its pressure), 6 runs (98 atoms): 5,637 to 8,111 s each on 4 vCPUs (AMD EPYC, Intel Xeon).", "r²SCAN+rVV10 relaxation in VASP, 6 runs (98 atoms): 820 to 6,377 s each on 16 vCPUs (AMD EPYC).", "r²SCAN response to a field in VASP, 4 runs (98 atoms): 1,862 to 3,033 s each on 16 vCPUs (AMD EPYC).", "r²SCAN+rVV10 force constants in VASP, 4 runs (98 atoms): 597 to 1,219 s each on 16 vCPUs (AMD EPYC, Intel Xeon).", "r²SCAN+rVV10 elastic constants in VASP, 6 runs (98 atoms): 972 to 1,801 s each on 16 vCPUs (AMD EPYC, Intel Xeon).", "HSE06 levels in VASP, 4 runs (98 atoms): 188 to 574 s each on 16 vCPUs (AMD EPYC, Intel Xeon).", "r²SCAN optical spectrum in VASP, 4 runs (98 atoms): 743 to 996 s each on 16 vCPUs (AMD EPYC, Intel Xeon)."]}